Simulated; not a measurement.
{"subject": "A step of wet etching: the As–O bond of As(OH)₂–OAs(OH)₂, attacked in water by HF, with 3 further water molecules", "context": "The cluster is a free molecule that stands for one site of the native oxide of a III–V compound of As, with no lattice to hold it. The etchant is met in dilute HF. Clusters and etchants are crossed systematically, so this needn't be a workable etch, and one step's rate isn't a film's etch rate.", "cluster_smiles": "O[As](O)[O:2][As:1](O)O", "etchant_smiles": "[FH:3]", "numbered_atoms": "1 is the centre, 2 leaves it, and 3 or an atom like it attacks. Protons on N, O, S and halogens are free to move, so the names are of the starting forms.", "total_charge": 0, "method": {"search": "A learned potential (OrbMol-v2), with a correction for the solvent that we fitted to DFT, searched at random for the complexes, intermediates and saddles, with protons passing directly or by way of the other molecules. It kept only paths on which the named etchant breaks the named bond, though a water may bind the centre too, and which leave the cluster's other bonds whole. So an attack by another of the molecules, on another bond or on a capping group may be faster. Most of that search ran on a quicker network that we taught to copy the potential, which then refined the lowest. All structures are closed shells, so no path by way of radicals, or of the solid's own electrons and holes, was searched.", "structures_and_vibrations": "B3LYP-D4 in PySCF, in a C-PCM continuum of water with SMD's radii (but at least 2 Å for metals), then converged the lowest candidates, followed each saddle downhill to both its ends by relaxations in short steps, and gave the vibrations, by differences of its forces. Its basis is def2-SVP on H to F, and def2-TZVP on heavier atoms without the main groups' f functions, with diffuse functions on N, chalcogens and halogens. Every structure, vibration and energy here is from DFT or beyond. ", "energies": "Final energies are single points by PySCF, in the def2-TZVPD basis with density fitting, in SMD's continuum of water at 25 °C, with SMD18's radii for Br and I and at least 2 Å for each metal. Elements past Kr have def2's scalar-relativistic core potentials, and there is no other relativity, no spin–orbit coupling and no counterpoise correction. The second continuum is C-PCM, with 1.2 times the van der Waals radii (1.32 Å for H, and at least 2.4 Å for metals) and no surface tensions. The values in a vacuum are on the same structures. There most ions with two or more negative charges don't bind their last electrons, which only the basis holds in. CCSD(T) is a composite estimate of its basis limit in a vacuum, with ωB97M-V's solvation energy added: Hartree–Fock in quadruple zeta, MP2's correlation extrapolated from triple and quadruple zeta (both by PySCF), and Psi4's DLPNO-CCSD(T) less its local MP2 in triple zeta, with its normal cut-offs, but for a tight one on pairs and looser ones on triples. The bases are jun-cc-pV(n+d)Z for H, B to F and Al to Cl, cc-pwCVnZ for the d block, and aug-cc-pwCVnZ less its highest diffuse shell for the heavier p block, with core potentials from Cu on. The d block's outer cores and the heavier p block's d shells are correlated, and other cores are frozen. On 14 small reactions of ours, the local approximation was 0.014 eV (0.6% of their mean size) from canonical CCSD(T) on average, and at most 0.04 eV (3%), and bound every complex a little too weakly.", "charges_and_bond_orders": "Charges, Wiberg's bond orders (both in intrinsic atomic orbitals) and frontier levels are ωB97M-V's in SMD. Atoms are numbered by their lines in that point's own structure, and angles are in degrees.", "free_energies": "A free energy adds to each method's energy the zero-point and thermal terms of a rigid rotor and harmonic oscillator, with Grimme's free-rotor entropy for soft modes, at 1 mol/L. Each state is the lowest arrangement that was found for it, with no symmetry number or entropy of conformers, so values are for one bond. Changes of conformer and of hydrogen bonds, the moves of protons away from an intermediate's centre or within the reactants' and products' complexes, and a metal's uptake of water are all taken to be fast.", "barriers_and_rates": "The barrier is the largest rise in free energy along the path, from the separate reactants, their complex, or any intermediate that is reached before that rise's top. B3LYP-D4, with estimated thermal terms, judges which minima off the path are so reached. But where such a minimum seemed deep enough to raise the barrier, and its way in lay within about 30 kJ/mol of that top, ωB97M-V at 25 °C settles it for all methods. Every method's barrier is along the path that is lowest by ωB97M-V, which needn't be its own lowest. Rates are Eyring's, with no tunnelling or recrossing. The continuum is that of pure water at 25 °C at every temperature, which is a rough stand-in for a hot or concentrated bath, and its own entropy is counted in the energy. Bringing molecules together costs a gas's entropy here, so a barrier from the separate reactants probably grows too fast with temperature, by roughly 15 kJ/mol in 100 K, and these rates give no reliable activation energy."}, "known_errors": "These calculations missed their check against measurements, in every method. On 31 measured rates of molecules in water, ωB97M-V's barriers are 13 kJ/mol (17%) off on average, which is over a hundredfold in rate. It orders 49 of 53 clearly different pairs of molecules' rates rightly, but its differences are about as far off as the measured ones are large. Against 19 etch rates of Si, Ge and their compounds, each taken as one site's barrier, it's 27 kJ/mol (30%) off, and orders only 16 of 21 clear pairs rightly, so it doesn't predict selectivities. Its 22 activation energies are 30 kJ/mol (51%) too low on average. No molecule tested an oxidation, fluoride's attack on Si, or any bond of Si or Ge but Si–O, and nothing tested HfO₂, ZrO₂, a low-k film or any III–V compound but AlN. In our own tests, three new searches in place of the one, with an earlier and less thorough way of following them up, moved 102 barriers by 4 kJ/mol (6%) on average, 13 of them by over 10, and by at most 26. Converging and vibrating the structures again in a triple-zeta basis on every atom moved 21 smaller cases' barriers by 1.2 kJ/mol (1.4%) on average, and by at most 4. The forces leave out the grid's response. Adding it, on a finer grid, moved 34 structures' free energies by 0.3 kJ/mol on average (0.4% of a typical barrier), and by at most 3.", "separate_reactants": {"about": "The zero of every level is the cluster alone at 1 mol/L, and the etchant together with its waters at 1 mol/L, each in the continuum.", "cluster": {"centre": "As5", "centre's_charge": 1.36, "centre's_neighbours": [{"atoms": "As5–O4", "group": "O(As), which leaves", "length_ang": 1.821, "bond_order": 0.78, "charge": -0.9, "hydrogen_bonds_accepted": 0}, {"atoms": "As5–O6", "group": "OH", "length_ang": 1.848, "bond_order": 0.74, "charge": -0.83, "hydrogen_bonds_accepted": 1, "angle_from_the_leaving_atom": 98}, {"atoms": "As5–O7", "group": "OH", "length_ang": 1.797, "bond_order": 0.83, "charge": -0.86, "hydrogen_bonds_accepted": 0, "angle_from_the_leaving_atom": 99}], "highest_filled_eV": -9.56, "lowest_empty_eV": 1.063}, "etchant_with_its_waters": {"molecules": "HF + 3 H₂O", "highest_filled_eV": -11.694}}, "mechanism": "direct: no adduct of the new group was found to lie on the path", "lowest_path_found": [{"point": "the reactants' complex", "molecules": "As₂H₄O₅ + HF + 3 H₂O", "free_energy_at_25_C_kJ_per_mol": {"ωB97M-V": 21.5, "PBE0-D3(BJ)": 15.8, "r²SCAN-D4": 14.5, "LC-ωPBE-D3(BJ)": 20.1, "ωB97M-V in C-PCM": 24.6}, "energy_without_thermal_terms_by_ωB97M-V_kJ_per_mol": -36.6, "centre": "As5", "centre's_charge": 1.35, "centre's_neighbours": [{"atoms": "As5–O4", "group": "O(As), which leaves", "length_ang": 1.838, "bond_order": 0.74, "charge": -0.87, "hydrogen_bonds_accepted": 1}, {"atoms": "As5–O6", "group": "OH", "length_ang": 1.807, "bond_order": 0.83, "charge": -0.85, "hydrogen_bonds_accepted": 0, "angle_from_the_leaving_atom": 100}, {"atoms": "As5–O7", "group": "OH", "length_ang": 1.816, "bond_order": 0.79, "charge": -0.83, "hydrogen_bonds_accepted": 1, "angle_from_the_leaving_atom": 97}]}, {"point": "saddle 1", "what": "Between the two ends of its descents, As5–F8 forms, As5–O4 breaks, H18 moves from O10 to O9, H19 moves from F8 to O10, H21 moves from O9 to O11 and H22 moves from O11 to O4.", "unstable_mode_per_cm": "540i", "that_mode_mostly_changes": ["O9–H21", "O11–H21"], "free_energy_at_25_C_kJ_per_mol": {"ωB97M-V": 75.4, "PBE0-D3(BJ)": 71.0, "r²SCAN-D4": 59.7, "LC-ωPBE-D3(BJ)": 74.2, "ωB97M-V in C-PCM": 75.6}, "energy_without_thermal_terms_by_ωB97M-V_kJ_per_mol": 28.5, "centre": "As5", "centre's_charge": 1.34, "centre's_neighbours": [{"atoms": "As5–O4", "group": "O(As), which leaves", "length_ang": 1.909, "bond_order": 0.63, "charge": -0.89, "hydrogen_bonds_accepted": 1}, {"atoms": "As5–O6", "group": "OH", "length_ang": 1.844, "bond_order": 0.74, "charge": -0.83, "hydrogen_bonds_accepted": 1, "angle_from_the_leaving_atom": 89}, {"atoms": "As5–O7", "group": "OH", "length_ang": 1.835, "bond_order": 0.76, "charge": -0.82, "hydrogen_bonds_accepted": 1, "angle_from_the_leaving_atom": 93}, {"atoms": "As5–F8", "group": "F", "length_ang": 2.226, "bond_order": 0.24, "charge": -0.71, "hydrogen_bonds_accepted": 1, "angle_from_the_leaving_atom": 168}], "other_changing_bonds": [{"atoms": "O4–H22", "length_ang": 1.619, "bond_order": 0.15}, {"atoms": "O9–H21", "length_ang": 1.227, "bond_order": 0.4}, {"atoms": "O11–H21", "length_ang": 1.194, "bond_order": 0.43}]}, {"point": "the products' complex", "molecules": "AsH₃O₃ + AsH₂O₂F + 3 H₂O", "free_energy_at_25_C_kJ_per_mol": {"ωB97M-V": 8.5, "PBE0-D3(BJ)": 8.7, "r²SCAN-D4": 6.4, "LC-ωPBE-D3(BJ)": 11.6, "ωB97M-V in C-PCM": 10.6}, "energy_without_thermal_terms_by_ωB97M-V_kJ_per_mol": -49.4, "centre": "As5", "centre's_charge": 1.44, "centre's_neighbours": [{"atoms": "As5–O4", "group": "OH(As), which leaves", "length_ang": 3.848, "bond_order": 0, "charge": -0.82, "hydrogen_bonds_accepted": 1}, {"atoms": "As5–O6", "group": "OH", "length_ang": 1.789, "bond_order": 0.84, "charge": -0.82, "hydrogen_bonds_accepted": 1}, {"atoms": "As5–O7", "group": "OH", "length_ang": 1.77, "bond_order": 0.89, "charge": -0.85, "hydrogen_bonds_accepted": 0}, {"atoms": "As5–F8", "group": "F", "length_ang": 1.856, "bond_order": 0.56, "charge": -0.57, "hydrogen_bonds_accepted": 1}]}], "barrier": {"at_25_C_kJ_per_mol": {"ωB97M-V": 75.4, "PBE0-D3(BJ)": 71.0, "r²SCAN-D4": 59.7, "LC-ωPBE-D3(BJ)": 74.2, "ωB97M-V in C-PCM": 75.6}, "range_over_the_methods_kJ_per_mol": 15.9, "that_range_as_percent_of_ωB97M-V's_barrier": 21, "by_ωB97M-V_it_runs": "from the separate reactants to saddle 1", "its_parts_by_ωB97M-V_kJ_per_mol": {"energy_in_a_vacuum": 38.4, "the_continuum": -9.9, "zero_point_energy": -2.5, "thermal_enthalpy": 1.0, "minus_T_times_entropy": 48.3}, "the_same_rise_by_the_structures'_B3LYP-D4_kJ_per_mol": 62.6}, "rates": [{"celsius": 25, "barrier_by_ωB97M-V_kJ_per_mol": 75.4, "log10_of_the_rate_per_second_with_1_mol_per_L_of_etchant": {"ωB97M-V": -0.4, "PBE0-D3(BJ)": 0.4, "r²SCAN-D4": 2.3, "LC-ωPBE-D3(BJ)": -0.2, "ωB97M-V in C-PCM": -0.5}, "log10_of_the_dilute_rate_constant_from_the_separate_reactants_by_ωB97M-V_L_per_mol_s": -0.4}, {"celsius": 80, "barrier_by_ωB97M-V_kJ_per_mol": 85.1, "log10_of_the_rate_per_second_with_1_mol_per_L_of_etchant": {"ωB97M-V": 0.3, "PBE0-D3(BJ)": 0.9, "r²SCAN-D4": 2.6, "LC-ωPBE-D3(BJ)": 0.5, "ωB97M-V in C-PCM": 0.2}}], "another_path": {"mechanism": "associative: the centre takes a new group, and the bond breaks afterwards", "points": ["the reactants' complex", {"point": "saddle 2", "what": "Between the two ends of its descents, As5–F8 forms.", "unstable_mode_per_cm": "44i", "that_mode_mostly_changes": ["As5–F8"], "free_energy_at_25_C_kJ_per_mol": {"ωB97M-V": 71.2, "PBE0-D3(BJ)": 65.9, "r²SCAN-D4": 56.0, "LC-ωPBE-D3(BJ)": 71.8, "ωB97M-V in C-PCM": 73.3}, "energy_without_thermal_terms_by_ωB97M-V_kJ_per_mol": 12.7, "centre": "As5", "centre's_charge": 1.34, "centre's_neighbours": [{"atoms": "As5–O4", "group": "O(As), which leaves", "length_ang": 1.852, "bond_order": 0.7, "charge": -0.9, "hydrogen_bonds_accepted": 0}, {"atoms": "As5–O6", "group": "OH", "length_ang": 1.824, "bond_order": 0.79, "charge": -0.86, "hydrogen_bonds_accepted": 0, "angle_from_the_leaving_atom": 90}, {"atoms": "As5–O7", "group": "OH", "length_ang": 1.843, "bond_order": 0.74, "charge": -0.83, "hydrogen_bonds_accepted": 1, "angle_from_the_leaving_atom": 91}, {"atoms": "As5–F8", "group": "F", "length_ang": 2.491, "bond_order": 0.13, "charge": -0.75, "hydrogen_bonds_accepted": 1, "angle_from_the_leaving_atom": 164}]}, {"point": "intermediate 1", "what": "an adduct", "molecules": "As₂H₄O₅F⁻ + H₃O⁺ + 2 H₂O", "free_energy_at_25_C_kJ_per_mol": {"ωB97M-V": 68.8, "PBE0-D3(BJ)": 64.1, "r²SCAN-D4": 53.4, "LC-ωPBE-D3(BJ)": 70.3, "ωB97M-V in C-PCM": 69.9}, "energy_without_thermal_terms_by_ωB97M-V_kJ_per_mol": 12.3, "centre": "As5", "centre's_charge": 1.34, "centre's_neighbours": [{"atoms": "As5–O4", "group": "O(As), which leaves", "length_ang": 1.867, "bond_order": 0.68, "charge": -0.91, "hydrogen_bonds_accepted": 0}, {"atoms": "As5–O6", "group": "OH", "length_ang": 1.823, "bond_order": 0.79, "charge": -0.86, "hydrogen_bonds_accepted": 0, "angle_from_the_leaving_atom": 90}, {"atoms": "As5–O7", "group": "OH", "length_ang": 1.848, "bond_order": 0.73, "charge": -0.83, "hydrogen_bonds_accepted": 1, "angle_from_the_leaving_atom": 90}, {"atoms": "As5–F8", "group": "F", "length_ang": 2.388, "bond_order": 0.16, "charge": -0.74, "hydrogen_bonds_accepted": 1, "angle_from_the_leaving_atom": 165}]}, {"point": "saddle 3", "what": "Between the two ends of its descents, As5–O4 breaks, H14 moves from O11 to O4 and H21 moves from O9 to O11.", "unstable_mode_per_cm": "642i", "that_mode_mostly_changes": ["O9–H21", "O11–H21"], "free_energy_at_25_C_kJ_per_mol": {"ωB97M-V": 77.8, "PBE0-D3(BJ)": 67.7, "r²SCAN-D4": 55.4, "LC-ωPBE-D3(BJ)": 77.9, "ωB97M-V in C-PCM": 69.7}, "energy_without_thermal_terms_by_ωB97M-V_kJ_per_mol": 23.9, "centre": "As5", "centre's_charge": 1.37, "centre's_neighbours": [{"atoms": "As5–O4", "group": "O(As), which leaves", "length_ang": 2.198, "bond_order": 0.36, "charge": -0.92, "hydrogen_bonds_accepted": 1}, {"atoms": "As5–O6", "group": "OH", "length_ang": 1.87, "bond_order": 0.69, "charge": -0.79, "hydrogen_bonds_accepted": 2, "angle_from_the_leaving_atom": 85}, {"atoms": "As5–O7", "group": "OH", "length_ang": 1.802, "bond_order": 0.83, "charge": -0.87, "hydrogen_bonds_accepted": 0, "angle_from_the_leaving_atom": 91}, {"atoms": "As5–F8", "group": "F", "length_ang": 1.926, "bond_order": 0.48, "charge": -0.67, "hydrogen_bonds_accepted": 0, "angle_from_the_leaving_atom": 171}], "other_changing_bonds": [{"atoms": "O4–H14", "length_ang": 1.481, "bond_order": 0.22}, {"atoms": "O9–H21", "length_ang": 1.232, "bond_order": 0.4}, {"atoms": "O11–H14", "length_ang": 1.047, "bond_order": 0.61}, {"atoms": "O11–H21", "length_ang": 1.19, "bond_order": 0.44}]}, "the products' complex"], "barrier_at_25_C_kJ_per_mol": {"ωB97M-V": 77.8, "PBE0-D3(BJ)": 67.7, "r²SCAN-D4": 56.0, "LC-ωPBE-D3(BJ)": 77.9, "ωB97M-V in C-PCM": 73.3}}, "a_third_path": {"mechanism": "associative: the centre takes a new group, and the bond breaks afterwards", "points": ["the reactants' complex", {"point": "saddle 4", "what": "Between the two ends of its descents, As5–F8 forms.", "unstable_mode_per_cm": "101i", "that_mode_mostly_changes": ["As5–F8"], "free_energy_at_25_C_kJ_per_mol": {"ωB97M-V": 71.9, "PBE0-D3(BJ)": 67.1, "r²SCAN-D4": 61.3, "LC-ωPBE-D3(BJ)": 71.9, "ωB97M-V in C-PCM": 80.3}, "energy_without_thermal_terms_by_ωB97M-V_kJ_per_mol": 10.3, "centre": "As5", "centre's_charge": 1.39, "centre's_neighbours": [{"atoms": "As5–O4", "group": "O(As), which leaves", "length_ang": 1.803, "bond_order": 0.81, "charge": -0.86, "hydrogen_bonds_accepted": 1}, {"atoms": "As5–O6", "group": "OH", "length_ang": 1.806, "bond_order": 0.83, "charge": -0.83, "hydrogen_bonds_accepted": 1, "angle_from_the_leaving_atom": 102}, {"atoms": "As5–O7", "group": "OH₂", "length_ang": 1.947, "bond_order": 0.59, "charge": -0.67, "hydrogen_bonds_accepted": 0, "angle_from_the_leaving_atom": 95}, {"atoms": "As5–F8", "group": "F", "length_ang": 2.694, "bond_order": 0.09, "charge": -0.74, "hydrogen_bonds_accepted": 2, "angle_from_the_leaving_atom": 88}]}, {"point": "intermediate 2", "what": "an adduct", "molecules": "As₂H₅O₅F + 3 H₂O", "free_energy_at_25_C_kJ_per_mol": {"ωB97M-V": 33.0, "PBE0-D3(BJ)": 36.7, "r²SCAN-D4": 32.8, "LC-ωPBE-D3(BJ)": 39.9, "ωB97M-V in C-PCM": 30.1}, "energy_without_thermal_terms_by_ωB97M-V_kJ_per_mol": -22.0, "centre": "As5", "centre's_charge": 1.41, "centre's_neighbours": [{"atoms": "As5–O4", "group": "O(As), which leaves", "length_ang": 1.81, "bond_order": 0.79, "charge": -0.85, "hydrogen_bonds_accepted": 1}, {"atoms": "As5–O6", "group": "OH", "length_ang": 1.831, "bond_order": 0.78, "charge": -0.81, "hydrogen_bonds_accepted": 1, "angle_from_the_leaving_atom": 100}, {"atoms": "As5–O7", "group": "OH₂", "length_ang": 2.356, "bond_order": 0.24, "charge": -0.76, "hydrogen_bonds_accepted": 0, "angle_from_the_leaving_atom": 87}, {"atoms": "As5–F8", "group": "F", "length_ang": 1.92, "bond_order": 0.49, "charge": -0.62, "hydrogen_bonds_accepted": 1, "angle_from_the_leaving_atom": 92}]}, {"point": "saddle 5", "what": "Between the two ends of its descents, As5–O4 breaks and H14 moves from O6 to O3.", "unstable_mode_per_cm": "758i", "that_mode_mostly_changes": ["O3–H14", "O6–H14"], "free_energy_at_25_C_kJ_per_mol": {"ωB97M-V": 78.9, "PBE0-D3(BJ)": 71.9, "r²SCAN-D4": 60.6, "LC-ωPBE-D3(BJ)": 83.2, "ωB97M-V in C-PCM": 74.2}, "energy_without_thermal_terms_by_ωB97M-V_kJ_per_mol": 29.7, "centre": "As5", "centre's_charge": 1.4, "centre's_neighbours": [{"atoms": "As5–O4", "group": "O(As), which leaves", "length_ang": 2.236, "bond_order": 0.34, "charge": -0.95, "hydrogen_bonds_accepted": 1}, {"atoms": "As5–O6", "group": "OH₂", "length_ang": 1.92, "bond_order": 0.63, "charge": -0.72, "hydrogen_bonds_accepted": 0, "angle_from_the_leaving_atom": 86}, {"atoms": "As5–O7", "group": "OH", "length_ang": 1.789, "bond_order": 0.86, "charge": -0.85, "hydrogen_bonds_accepted": 0, "angle_from_the_leaving_atom": 91}, {"atoms": "As5–F8", "group": "F", "length_ang": 1.899, "bond_order": 0.5, "charge": -0.66, "hydrogen_bonds_accepted": 0, "angle_from_the_leaving_atom": 173}], "other_changing_bonds": [{"atoms": "O3–H14", "length_ang": 1.247, "bond_order": 0.39}, {"atoms": "O6–H14", "length_ang": 1.179, "bond_order": 0.45}]}, "the products' complex"], "barrier_at_25_C_kJ_per_mol": {"ωB97M-V": 78.9, "PBE0-D3(BJ)": 71.9, "r²SCAN-D4": 61.3, "LC-ωPBE-D3(BJ)": 83.2, "ωB97M-V in C-PCM": 80.3}}, "net_reaction": {"about": "That bond's reaction with the neutral reagent, between separate molecules in the continuum with no explicit water, each at 1 mol/L but for water, which is pure. Against eight measured equilibria, ωB97M-V's net reactions are 28 kJ/mol (109%) too favourable for the four in which HF replaces a borate's OH, and 6 (47%) off on average for the rest. Against the NBS tables (Wagman et al., J. Phys. Chem. Ref. Data 11, Suppl. 2, 1982), ωB97M-V in SMD hydrates a lone HF 14 kJ/mol (43%) too weakly, and a water 4 kJ/mol (16%) too strongly, which by itself makes the side with HF too high.", "smiles": "F + O[As](O)O[As](O)O >> O[As](O)F + O[As](O)O", "free_energy_at_25_C_kJ_per_mol": {"ωB97M-V": -40.6, "PBE0-D3(BJ)": -36.3, "r²SCAN-D4": -43.7, "LC-ωPBE-D3(BJ)": -38.8, "CCSD(T)": -33.0, "ωB97M-V in C-PCM": -33.1}, "energy_without_thermal_terms_by_ωB97M-V_kJ_per_mol": -20.7}, "starts_in_the_search": 9588, "series": ["M(OH)₂–OM(OH)₂, in which what changes is the element M", "As(OH)₂–OAs(OH)₂ with each etchant"], "structures_ang": {"the separate cluster": ["O -0.747 1.045 1.390", "As 0.690 1.654 0.398", "O 1.780 0.318 0.911", "O 0.170 0.983 -1.211", "As -0.522 -0.645 -1.642", "O 0.636 -1.676 -0.636", "O -1.847 -0.708 -0.430", "H -1.339 1.792 1.585", "H 1.476 -0.529 0.504", "H 1.302 -2.069 -1.226", "H -1.599 -0.164 0.357"], "the reactants' complex": ["O 2.677 -2.660 0.570", "As 1.072 -1.959 1.006", "O 0.278 -2.458 -0.558", "O 1.388 -0.208 0.579", "As 1.758 0.614 -1.023", "O 1.946 -0.843 -2.076", "O 0.053 1.078 -1.439", "F -2.296 -0.064 1.848", "O -0.759 3.165 0.166", "O -0.351 1.285 2.053", "O -1.860 -0.775 -0.719", "H 2.955 -2.383 -0.322", "H -0.584 -1.975 -0.645", "H 1.315 -1.547 -1.798", "H -0.118 3.891 0.124", "H -0.623 0.383 -1.227", "H -0.501 2.075 1.465", "H -0.452 2.508 -0.507", "H 0.348 0.765 1.577", "H -1.431 0.549 1.962", "H -2.143 -0.546 0.197", "H -2.672 -0.895 -1.234"], "saddle 1": ["O -2.308 2.144 0.466", "As -2.450 1.715 -1.296", "O -1.468 3.059 -2.018", "O -1.183 0.411 -1.333", "As 0.635 0.370 -0.752", "O 0.090 0.926 0.919", "O 0.990 2.017 -1.479", "F 2.615 0.651 0.226", "O 0.115 -2.866 0.671", "O 2.241 -1.586 1.516", "O -1.913 -1.749 -0.029", "H -1.423 1.856 0.798", "H -0.513 2.919 -1.817", "H 0.899 1.125 1.421", "H 1.870 2.286 -1.160", "H -2.410 -1.466 0.757", "H 0.413 -3.428 -0.063", "H 0.917 -2.312 0.957", "H 2.475 -0.744 1.034", "H 3.012 -2.165 1.422", "H -0.889 -2.252 0.322", "H -1.715 -0.911 -0.563"], "the products' complex": ["O 1.411 1.023 0.318", "As 0.973 2.016 -1.190", "O 2.003 1.166 -2.384", "O -0.513 1.034 -1.493", "As 0.892 -2.533 -1.153", "O 1.267 -1.670 0.369", "O -0.500 -1.618 -1.754", "F 2.151 -1.600 -2.149", "O -0.719 0.965 2.179", "O -2.430 1.792 0.238", "O -0.781 -1.825 2.271", "H 2.227 1.367 0.721", "H 1.990 0.188 -2.291", "H 1.302 -0.675 0.292", "H -0.462 -0.628 -1.605", "H -1.569 -2.199 1.849", "H -0.831 -0.008 2.281", "H 0.061 1.044 1.587", "H -1.912 1.480 1.027", "H -3.219 1.231 0.211", "H -0.076 -1.884 1.586", "H -1.267 1.335 -0.909"], "saddle 2": ["O -1.276 2.494 -1.148", "As -0.971 1.241 -2.457", "O 0.809 0.918 -2.054", "O -1.639 -0.096 -1.501", "As -0.742 -1.324 -0.444", "O -2.031 -2.563 -0.803", "O -1.518 -0.637 1.081", "F -0.008 -2.764 1.451", "O 1.745 0.880 0.395", "O -0.393 1.824 1.353", "O 2.116 -1.396 1.470", "H -1.232 3.387 -1.531", "H 1.377 1.339 -2.722", "H -1.792 -3.381 -0.333", "H -1.184 -1.252 1.765", "H 1.285 -1.982 1.469", "H 1.458 0.821 -0.571", "H 0.914 1.299 0.871", "H -0.875 0.959 1.395", "H -0.732 2.217 0.512", "H 1.887 -0.075 0.785", "H 2.803 -1.908 1.016"], "intermediate 1": ["O -1.270 2.478 -1.186", "As -0.945 1.211 -2.480", "O 0.834 0.901 -2.051", "O -1.620 -0.119 -1.528", "As -0.718 -1.327 -0.426", "O -1.987 -2.584 -0.790", "O -1.540 -0.605 1.063", "F -0.048 -2.793 1.336", "O 1.745 0.880 0.406", "O -0.395 1.845 1.324", "O 2.076 -1.393 1.530", "H -1.223 3.367 -1.577", "H 1.406 1.330 -2.710", "H -1.761 -3.368 -0.259", "H -1.258 -1.201 1.783", "H 1.263 -1.993 1.466", "H 1.468 0.812 -0.564", "H 0.908 1.311 0.866", "H -0.884 0.984 1.372", "H -0.727 2.229 0.476", "H 1.871 -0.067 0.806", "H 2.807 -1.897 1.140"], "saddle 3": ["O -2.211 -2.248 0.570", "As -0.699 -1.485 1.334", "O -1.248 0.271 1.246", "O 0.206 -1.583 -0.168", "As -0.287 -0.840 -2.177", "O -0.437 0.828 -1.343", "O -1.996 -1.379 -1.992", "F -0.868 0.042 -3.788", "O 1.814 1.574 -0.085", "O 0.703 1.860 2.319", "O 2.567 -0.719 0.009", "H -2.968 -2.192 1.177", "H -1.143 0.583 0.315", "H 1.621 -1.167 -0.021", "H -2.163 -1.734 -1.084", "H 2.964 -0.940 0.868", "H 0.987 1.416 -0.622", "H 1.471 1.792 0.832", "H -0.077 1.313 2.044", "H 0.342 2.731 2.543", "H 2.275 0.434 -0.005", "H -0.853 1.442 -1.972"], "saddle 4": ["O 3.420 -0.510 0.416", "As 2.295 0.269 -0.723", "O 1.838 1.765 0.234", "O 0.795 -0.726 -0.316", "As -0.111 -0.971 1.224", "O 0.553 0.355 2.255", "O -1.582 0.204 0.723", "F 2.248 -1.505 2.409", "O -3.003 -0.980 -1.051", "O -0.760 -1.584 -2.438", "O -0.758 2.329 -0.446", "H 2.969 -0.907 1.242", "H 1.497 1.483 1.115", "H 1.334 -0.125 2.645", "H -1.274 1.084 0.274", "H -2.203 -0.276 0.055", "H -3.419 -1.797 -0.734", "H -2.259 -1.269 -1.644", "H -0.139 -1.262 -1.743", "H -0.617 -0.997 -3.197", "H 0.217 2.268 -0.283", "H -1.044 3.151 -0.016"], "intermediate 2": ["O 3.474 -0.423 0.253", "As 2.214 0.384 -0.765", "O 1.829 1.810 0.302", "O 0.800 -0.668 -0.271", "As 0.121 -1.107 1.349", "O 0.607 0.372 2.314", "O -1.681 0.314 0.820", "F 1.778 -1.917 1.884", "O -3.010 -1.040 -1.153", "O -0.652 -1.795 -2.321", "O -0.739 2.547 -0.461", "H 3.064 -0.943 0.976", "H 1.496 1.476 1.169", "H 1.276 0.101 2.967", "H -1.375 1.144 0.371", "H -2.209 -0.174 0.137", "H -3.469 -1.837 -0.848", "H -2.215 -1.369 -1.643", "H -0.073 -1.384 -1.636", "H -0.457 -1.314 -3.139", "H 0.213 2.427 -0.236", "H -0.991 3.395 -0.066"], "saddle 5": ["O 1.423 -2.219 2.019", "As 1.306 -0.391 1.812", "O -0.612 -0.459 1.613", "O 1.706 -0.434 0.131", "As 0.674 -1.575 -1.490", "O -0.951 -0.872 -0.748", "O 0.653 -3.043 -0.468", "F -0.402 -2.534 -2.728", "O -1.549 2.061 1.471", "O -1.101 1.737 -1.251", "O 1.567 1.960 -1.087", "H 1.117 -2.499 2.899", "H -0.982 0.466 1.713", "H -0.835 -0.722 0.415", "H 0.949 -2.852 0.456", "H 2.075 1.888 -1.909", "H -2.484 2.189 1.694", "H -1.514 2.067 0.486", "H -1.513 2.166 -2.016", "H -0.122 1.920 -1.310", "H 1.684 1.082 -0.627", "H -1.090 0.066 -1.077"]}, "run_times": ["search by a learned potential (OrbMol-v2) plus a model of solvation, 3 runs (11 to 22 atoms): 75 to 1,291 s each on 16 vCPUs (AMD EPYC, Intel Xeon).", "convergence of saddles, with the descents to their ends, by B3LYP-D4 in C-PCM water, in PySCF, 7 runs (22 atoms): 306 to 949 s each on 8 vCPUs (AMD EPYC, Intel Xeon).", "relaxation of the lowest candidates by B3LYP-D4 in C-PCM water, in PySCF, 4 runs (22 atoms): 283 to 481 s each on 8 vCPUs (AMD EPYC).", "vibrations by B3LYP-D4 in C-PCM water, in PySCF, 10 runs (11 to 22 atoms): 98 to 967 s each on 16 vCPUs (AMD EPYC, Intel Xeon).", "def2-TZVPD single points in PySCF, in four functionals in SMD water, and in ωB97M-V also in C-PCM and a vacuum, 16 runs (2 to 22 atoms): 11 to 1,244 s each on 4 vCPUs (AMD EPYC, Intel Xeon).", "relaxation of the lowest candidates by B3LYP-D4 in C-PCM water, in PySCF, 5 runs (2 to 11 atoms): 12 to 191 s each on 4 vCPUs (AMD EPYC).", "vibrations by B3LYP-D4 in C-PCM water, in PySCF, 4 runs (2 to 11 atoms): 7 to 113 s each on 4 vCPUs (AMD EPYC).", "search by a learned potential (OrbMol-v2) plus a model of solvation, 3 runs (2 to 7 atoms): 11 to 149 s each on 4 vCPUs (AMD EPYC)."]}